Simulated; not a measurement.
{"material": "amorphous SiO₂/largely crystalline HfO₂ with an oxide layer of 75% Dy and 25% Gd", "family": "dipole layers between amorphous silica and largely crystalline hafnia", "design": {"dopant": "Gd", "codopant": "Dy", "share": 75}, "added_cations_1e14_per_cm2": {"Dy": 5.44, "Gd": 1.81}, "method": "Learned potentials made this structure. NEP89 quenched the two films, and PET-MAD relaxed them, and then, with every mass set to 25 u, melted the middle of the stack at 5000 K, held it at 3200 K for 4.5 ps, cooled it to 1400 K in 9 ps and then to 100 K, and relaxed it. r²SCAN in VASP at 420 eV (PAW, Γ point, dipole correction) then relaxed it for up to 12 steps, towards 0.12 eV/Å. Atoms tagged 0 stayed where the potentials put them, and those tagged 2 moved as one body. A threshold shift is the vacuum step of a blank, which is the same stack with a layer of HfO₂, less this stack's. The learned potential is poor for open 4f shells, so it melted Y in place of Dy, and only the DFT relaxation tells the two apart. There Dy is trivalent, with its 4f electrons held in the core, so their levels are left out of the gap. The learned potential is poor for open 4f shells, so it melted Y in place of Gd, and only the DFT relaxation tells the two apart. There Gd is trivalent, with its 4f electrons held in the core, so their levels are left out of the gap. Our DFT code has no PAW file of Eu, Gd or Yb with 4f in the core, so VASP calculated these cells. The undoped ones are our DFT code's.", "check_against_measurements": "This method missed its check: for six elements, differences between mean shifts were 0.32 V off, where 0.25 was allowed and predicting no change gives 0.44. That supports a large change's direction, and not its size. The other quantities are unchecked. Measured with Dy alone, in other stacks: about −0.25 V from a 1 nm cap, of which an unknown share reached the interface (Van Elshocht et al., Journal of Vacuum Science and Technology B 27, 209, 2009). Measured with Gd alone, in other stacks: about −0.35 V from a cap of unknown dose, though +0.11 V without the gate's silicon overlayer (Caraveo-Frescas et al., Applied Physics Letters, 2012).", "limits": "There is no silicon channel, gate metal or fixed charge, and the layer was put at the interface by hand. The potentials have no explicit long-range electrostatics. PET-MAD's energies favour large dipoles more than r²SCAN's do, so it probably exaggerates differences between layers. The slab's free faces can set its gap. The melt's height is fixed by an assumed volume for each oxide, which the added thickness mostly repeats.", "note": "This is one small glass. Its step scatters from glass to glass by 0.6 to 1.2 V, depending on the layer, so only the mean of many is a prediction. A state's shares are of its weight inside VASP's PAW spheres, and another division would give other shares.", "caution": "Some of these results are doubtful; see the notes after them.", "zero_of_the_shifts": "The blank only adds HfO₂ to HfO₂, which should shift nothing, yet its vacuum step lies 0.26 ± 0.05 V from that of the stack with no layer, for an unknown cause. So the zero of these shifts is unsure by about that much, and those from the blank were mostly more negative than the measured ones.", "threshold_shift_of_all_cells_V": {"mean": -0.451, "standard_error": 0.075, "cells": 128, "mean_from_the_stack_with_no_layer": -0.186}, "r2SCAN": {"vacuum_step_hafnia_less_silica_eV": -1.553, "slab_gap_eV": 4.116, "highest_filled_state_shares": {"O": 0.86, "Si": 0.0, "Hf": 0.03, "Dy": 0.08, "Gd": 0.03}, "lowest_empty_state_shares": {"O": 0.16, "Si": 0.0, "Hf": 0.79, "Dy": 0.03, "Gd": 0.02}, "threshold_shift_V": 0.091, "largest_force_left_eV_per_angstrom": 0.087, "dopants": {"Dy": {"effective_coordination_number": 5.29, "oxygen_bond_angstrom": 2.241, "share_of_its_oxygens_on_Si": 0.35, "share_of_its_oxygens_on_Hf": 0.62}, "Gd": {"effective_coordination_number": 4.97, "oxygen_bond_angstrom": 2.27, "share_of_its_oxygens_on_Si": 0.55, "share_of_its_oxygens_on_Hf": 0.64}}, "Si_O_Si_bridges": 42, "oxygens_on_one_Si": 12, "O_O_bonds": 0}, "structure_from_the_learned_potentials": {"cell_angstrom": [10.5, 10.5, 29.0], "elements": "O Si O O O O O O O O O O O Si Si Si O O Si Si O O O O Si Si O Si Si O Si O Si O O O O Si O Si Si O O O Si O O O O O Si O O O O O O O Si O Si O Si O O Si Si Si Si O O O Hf O O Hf Hf O O O O O O O O O O O O Hf O O O Hf O Hf O O O O O O Hf O Hf O O Hf Hf Hf O O Hf O O O Hf Hf O O O O Hf O Hf Hf O Hf O Hf O Hf O O Hf Hf O O O Hf O O O Hf O O O O O O Dy Gd Dy O O Gd O Dy O Dy Dy Dy O O", "tags": "01100111000100001100110111110001100100111000001010010110000111100011001111121122222111212221111211212221112211212222112211212122112221122211121211111111111111111111", "positions_angstrom": [[9.02, 7.674, 6.212], [8.841, 6.06, 15.92], [3.031, 6.411, 11.02], [6.569, 7.898, 8.822], [5.704, 0.952, 7.863], [10.277, 8.249, 12.781], [8.296, 3.738, 12.757], [2.686, 1.981, 9.348], [7.184, 9.766, 6.274], [5.627, 4.313, 5.646], [6.888, 3.154, 7.53], [2.22, 3.415, 14.123], [9.786, 10.264, 6.171], [10.114, 6.482, 6.55], [3.222, 9.884, 6.492], [6.782, 3.162, 5.902], [5.686, 10.222, 14.177], [3.118, 8.866, 12.52], [4.653, 4.762, 6.911], [9.652, 3.538, 6.186], [5.615, 6.019, 10.499], [0.536, 6.961, 10.567], [3.261, 10.345, 8.044], [3.926, 3.962, 10.883], [4.347, 5.471, 11.331], [1.841, 6.259, 9.889], [0.385, 9.523, 14.999], [9.754, 7.452, 11.457], [9.175, 4.836, 8.808], [6.327, 1.685, 5.412], [5.993, 0.391, 6.34], [6.999, 10.28, 10.104], [0.137, 8.025, 14.348], [0.166, 2.249, 6.045], [3.303, 5.57, 6.487], [8.926, 6.176, 11.991], [5.41, 5.811, 7.877], [2.508, 6.942, 6.904], [2.034, 10.22, 10.556], [1.142, 3.13, 12.924], [7.693, 8.943, 9.508], [2.224, 7.022, 8.496], [3.272, 8.268, 6.412], [9.987, 6.098, 8.142], [8.67, 9.215, 6.702], [1.891, 0.118, 5.87], [8.648, 8.318, 10.667], [4.352, 3.371, 7.748], [0.202, 1.928, 13.511], [10.084, 5.055, 5.74], [0.534, 0.724, 6.574], [9.578, 4.299, 10.294], [1.067, 7.062, 6.192], [1.273, 6.904, 14.585], [4.62, 5.68, 12.935], [8.748, 9.251, 8.324], [8.274, 3.358, 5.33], [9.363, 3.619, 7.77], [5.638, 2.512, 8.336], [1.71, 2.735, 11.5], [5.966, 0.867, 10.748], [4.539, 0.081, 10.893], [9.312, 4.604, 11.893], [4.597, 10.316, 5.772], [0.81, 0.624, 8.204], [6.348, 6.304, 9.077], [2.539, 3.316, 10.245], [3.19, 10.258, 11.757], [2.168, 0.381, 9.093], [7.698, 5.417, 9.072], [5.84, 2.282, 9.902], [1.8, 4.638, 9.579], [0.244, 7.412, 18.459], [7.263, 5.82, 15.779], [7.213, 8.589, 19.895], [1.984, 0.605, 23.237], [2.046, 10.02, 19.52], [9.065, 3.438, 17.998], [3.733, 7.004, 23.669], [3.733, 9.811, 23.609], [7.232, 9.813, 23.617], [7.234, 1.754, 23.668], [3.733, 4.562, 23.614], [7.253, 0.589, 19.634], [7.233, 3.464, 19.994], [3.874, 5.836, 19.005], [8.973, 4.608, 21.661], [3.703, 8.783, 20.085], [8.982, 7.33, 21.853], [8.982, 0.608, 23.239], [5.482, 9.856, 21.656], [5.323, 3.314, 17.905], [9.142, 8.722, 18.09], [5.39, 9.909, 19.549], [0.112, 5.93, 19.756], [1.983, 5.856, 23.242], [9.777, 4.848, 15.444], [9.331, 7.498, 15.234], [8.972, 9.857, 21.655], [2.143, 3.424, 17.868], [7.231, 4.564, 23.623], [5.482, 4.608, 21.66], [5.484, 0.606, 23.241], [0.316, 0.713, 19.81], [5.404, 4.534, 19.512], [5.455, 0.582, 17.809], [3.733, 1.752, 23.667], [0.234, 3.192, 22.141], [0.302, 2.116, 18.202], [2.019, 4.721, 19.47], [1.981, 4.604, 21.659], [7.029, 5.812, 19.057], [3.735, 8.442, 22.138], [1.984, 2.077, 21.85], [5.483, 7.329, 21.856], [1.98, 9.852, 21.654], [3.429, 7.144, 17.42], [8.872, 4.729, 19.455], [0.231, 9.812, 23.607], [0.234, 7.004, 23.667], [3.687, 8.272, 15.735], [9.255, 0.777, 17.873], [0.234, 8.441, 22.137], [3.738, 0.738, 19.563], [7.233, 3.197, 22.144], [9.053, 10.159, 19.6], [7.235, 7.006, 23.67], [3.734, 3.193, 22.141], [0.339, 3.432, 19.893], [5.065, 1.436, 13.7], [0.235, 1.753, 23.666], [8.982, 5.858, 23.244], [5.486, 2.08, 21.855], [5.236, 8.218, 18.066], [7.26, 7.63, 18.119], [5.484, 5.857, 23.245], [8.983, 2.081, 21.853], [0.232, 4.562, 23.612], [7.159, 8.75, 16.442], [3.747, 1.88, 17.838], [3.659, 3.487, 20.038], [1.983, 7.326, 21.852], [1.603, 6.013, 17.683], [7.233, 8.446, 22.141], [0.278, 4.485, 12.661], [9.086, 6.297, 17.571], [1.902, 0.791, 17.788], [0.271, 8.678, 20.041], [3.65, 5.663, 15.918], [0.414, 2.393, 16.125], [1.51, 4.566, 15.875], [1.703, 0.98, 14.994], [5.218, 9.717, 16.108], [7.905, 1.335, 15.766], [5.829, 2.969, 14.666], [5.479, 4.941, 14.892], [6.333, 1.442, 12.193], [8.955, 2.845, 14.621], [3.136, 0.886, 12.985], [3.242, 7.295, 13.83], [8.887, 9.954, 16.1], [7.272, 2.016, 17.929], [3.756, 1.254, 15.865], [1.953, 8.502, 18.048]]}, "structure_after_r2SCAN": {"cell_angstrom": [10.5, 10.5, 29.0], "elements": "O Si O O O O O O O O O O O Si Si Si O O Si Si O O O O Si Si O Si Si O Si O Si O O O O Si O Si Si O O O Si O O O O O Si O O O O O O O Si O Si O Si O O Si Si Si Si O O O Hf O O Hf Hf O O O O O O O O O O O O Hf O O O Hf O Hf O O O O O O Hf O Hf O O Hf Hf Hf O O Hf O O O Hf Hf O O O O Hf O Hf Hf O Hf O Hf O Hf O O Hf Hf O O O Hf O O O Hf O O O O O O Dy Gd Dy O O Gd O Dy O Dy Dy Dy O O", "tags": "01100111000100001100110111110001100100111000001010010110000111100011001111121122222111212221111211212221112211212222112211212122112221122211121211111111111111111111", "positions_angstrom": [[9.02, 7.674, 6.212], [8.693, 5.86, 15.797], [2.994, 6.345, 11.021], [6.569, 7.898, 8.822], [5.704, 0.952, 7.863], [10.244, 8.145, 12.733], [8.174, 3.609, 12.577], [2.718, 1.958, 9.304], [7.184, 9.766, 6.274], [5.627, 4.313, 5.646], [6.888, 3.154, 7.53], [2.13, 3.203, 14.026], [9.786, 10.264, 6.171], [10.114, 6.482, 6.55], [3.222, 9.884, 6.492], [6.782, 3.162, 5.902], [5.573, 10.067, 14.025], [3.051, 8.81, 12.49], [4.653, 4.762, 6.911], [9.652, 3.538, 6.186], [5.592, 6.005, 10.482], [0.504, 6.881, 10.543], [3.261, 10.345, 8.044], [3.906, 3.912, 10.815], [4.334, 5.404, 11.281], [1.821, 6.224, 9.856], [0.327, 9.288, 14.96], [9.709, 7.362, 11.415], [9.175, 4.836, 8.808], [6.327, 1.685, 5.412], [5.993, 0.391, 6.34], [7.018, 10.269, 10.128], [0.058, 7.818, 14.288], [0.166, 2.249, 6.045], [3.303, 5.57, 6.487], [8.888, 6.091, 11.977], [5.41, 5.811, 7.877], [2.508, 6.942, 6.904], [2.01, 10.197, 10.536], [1.047, 2.954, 12.828], [7.689, 8.94, 9.503], [2.224, 7.022, 8.496], [3.272, 8.268, 6.412], [9.987, 6.098, 8.142], [8.67, 9.215, 6.702], [1.891, 0.118, 5.87], [8.619, 8.249, 10.638], [4.352, 3.371, 7.748], [0.107, 1.721, 13.327], [10.084, 5.055, 5.74], [0.534, 0.724, 6.574], [9.602, 4.271, 10.264], [1.067, 7.062, 6.192], [1.159, 6.659, 14.493], [4.581, 5.561, 12.886], [8.748, 9.251, 8.324], [8.274, 3.358, 5.33], [9.363, 3.619, 7.77], [5.638, 2.512, 8.336], [1.642, 2.705, 11.38], [5.936, 0.832, 10.741], [4.532, -0.012, 10.821], [9.249, 4.513, 11.848], [4.597, 10.316, 5.772], [0.81, 0.624, 8.204], [6.348, 6.304, 9.077], [2.518, 3.289, 10.178], [3.19, 10.19, 11.706], [2.168, 0.381, 9.093], [7.698, 5.417, 9.072], [5.832, 2.255, 9.899], [1.798, 4.615, 9.5], [0.121, 7.146, 18.271], [7.077, 5.865, 15.85], [7.07, 8.3, 19.646], [1.86, 0.315, 22.958], [1.921, 9.768, 19.26], [8.946, 3.175, 17.782], [3.609, 6.714, 23.39], [3.609, 9.521, 23.331], [7.108, 9.523, 23.338], [7.111, 1.464, 23.389], [3.61, 4.272, 23.336], [7.137, 0.295, 19.361], [7.106, 3.194, 19.738], [3.743, 5.558, 18.797], [8.849, 4.318, 21.382], [3.575, 8.494, 19.808], [8.858, 7.04, 21.574], [8.858, 0.318, 22.961], [5.358, 9.566, 21.377], [5.215, 3.091, 17.658], [9.015, 8.437, 17.864], [5.274, 9.613, 19.3], [-0.003, 5.66, 19.564], [1.86, 5.566, 22.963], [9.49, 4.602, 15.24], [9.217, 7.282, 15.112], [8.848, 9.567, 21.376], [2.0, 3.181, 17.637], [7.107, 4.274, 23.344], [5.358, 4.318, 21.381], [5.36, 0.316, 22.962], [0.206, 0.442, 19.544], [5.3, 4.286, 19.265], [5.293, 0.34, 17.626], [3.609, 1.462, 23.388], [0.11, 2.902, 21.862], [0.17, 1.871, 17.974], [1.897, 4.459, 19.228], [1.857, 4.314, 21.38], [6.905, 5.545, 18.829], [3.611, 8.152, 21.86], [1.86, 1.787, 21.571], [5.36, 7.039, 21.577], [1.857, 9.562, 21.375], [3.286, 6.895, 17.243], [8.745, 4.472, 19.215], [0.107, 9.522, 23.328], [0.11, 6.714, 23.388], [3.576, 8.005, 15.549], [9.138, 0.522, 17.647], [0.11, 8.151, 21.858], [3.598, 0.455, 19.358], [7.109, 2.907, 21.865], [8.931, 9.881, 19.342], [7.111, 6.716, 23.391], [3.61, 2.903, 21.862], [0.223, 3.158, 19.648], [5.005, 1.338, 13.741], [0.111, 1.463, 23.387], [8.858, 5.568, 22.966], [5.362, 1.79, 21.576], [5.114, 7.914, 17.829], [7.126, 7.355, 17.844], [5.36, 5.567, 22.966], [8.86, 1.791, 21.574], [0.108, 4.272, 23.334], [7.022, 8.619, 16.284], [3.638, 1.679, 17.711], [3.552, 3.176, 19.748], [1.859, 7.036, 21.573], [1.476, 5.761, 17.516], [7.109, 8.156, 21.862], [0.17, 4.324, 12.683], [9.022, 6.006, 17.429], [1.81, 0.566, 17.521], [0.144, 8.426, 19.802], [3.476, 5.409, 15.801], [0.25, 2.205, 15.924], [1.312, 4.36, 15.69], [1.626, 0.782, 14.878], [5.076, 9.481, 15.919], [7.777, 1.081, 15.554], [5.938, 2.852, 14.645], [5.386, 4.809, 14.866], [6.228, 1.402, 12.201], [8.78, 2.593, 14.388], [3.132, 0.844, 12.89], [3.1, 7.111, 13.64], [8.768, 9.732, 15.893], [7.142, 1.747, 17.672], [3.734, 1.132, 15.68], [1.808, 8.25, 17.817]]}, "notes_on_the_results": {"known_limit": "Where our DFT code holds a lanthanide's 4f shell in the core, it uses pslibrary's PAW files with an added f projector. That projector was set by agreement with VASP, so a repeat in VASP isn't wholly independent. "}, "run_times": ["melt and quench of 2 cells with the learned potential PET-MAD, 64 runs (164 atoms): 3,601 to 6,739 s each on 4 vCPUs (AMD EPYC).", "r²SCAN relaxation in VASP, 128 runs (164 atoms): 1,107 to 6,938 s each on 16 vCPUs (AMD EPYC, Intel Xeon).", "HSE06 single point in VASP, 4 runs (164 atoms): 1,391 to 2,169 s each on 16 vCPUs (AMD EPYC, Intel Xeon)."]}